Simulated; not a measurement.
{"formula": "SrSn(PO4)2", "space_group": "C2/c", "property": "point defect", "of": {"defect": "N on O's site", "site": ["O", "8f", 0.1584, 0.459, 0.3983]}, "method": {"name": "r²SCAN supercell at one k-point, searched from several starting structures in PBEsol, corrected for its size, and set against HSE06's band edges", "program": "VASP 6.6.1, with our DFT code for the band edges and the permittivity, and pydefect 0.10.1 for the correction", "known_error": "Twenty-four acceptors' levels were 0.26 eV from measured ones on average, and mostly too deep; formation energies were 0.5 eV off for Schottky and Frenkel pairs, nearly all in halides, and a like calculation of neutral oxygen vacancies was 0.8 eV off."}, "notes": ["The remaining notes are on the crystal's structure and ground state.", "The gap in r²SCAN is typically 20 to 30% too narrow, by our tests."], "caution": "Some of these results are doubtful; see the notes after them.", "structure": {"cell": {"a": 16.746, "b": 5.24, "c": 8.133, "beta": 115.98}, "sites": [["Sr", "4e", 0, 0.6796, 0.25], ["Sn", "4c", 0.25, 0.25, 0], ["P", "8f", 0.1416, 0.2383, 0.258], ["O", "8f", 0.0513, 0.2801, 0.1012], ["O", "8f", 0.1416, 0.0197, 0.8544], ["O", "8f", 0.1584, 0.459, 0.3983], ["O", "8f", 0.2209, 0.2297, 0.2127]], "relaxed_in": "r²SCAN", "starting_structure": "a measured one from the Crystallography Open Database"}, "values": {"host_band_gap_eV": 5.83, "stable_charges": [1, 0, -1], "transition_levels": [{"charges": "+1/0", "above_valence_band_eV": 0.5, "below_conduction_band_eV": 5.32}, {"charges": "0/-1", "above_valence_band_eV": 2.74, "below_conduction_band_eV": 3.09}], "formation_energy_with_fermi_level_at_valence_band_top_eV": {"+1": 2.3, "0": 2.8, "-1": 5.53}, "formation_energy_with_fermi_level_in_mid_gap_eV": 2.62, "growth_for_these_energies": {"favours_the_defect": "most", "chemical_potentials_from_elements_at_0_K_eV": {"N": -1.03, "O": -2.99}, "in_equilibrium_with": ["N₂ gas at 1000 K and 1 bar", "solid Sr₂P₂O₇ from the Materials Project", "solid Sn₂P₂O₇ from the Materials Project"]}, "unpaired_electrons": {"+1": 0, "0": 1, "-1": 0}, "capture_of_a_carrier": {"charge_before": 0, "captures": "electron", "zero_phonon_line_eV": 3.09, "relaxation_energy_eV": 1.39, "mean_phonon_energy_meV": 78, "huang_rhys_factor": 17.9, "classical_barrier_to_nonradiative_capture_eV": 0.52, "emission_peak_if_radiative_eV": 1.7, "emission_width_at_300_K_eV": 0.81}}, "ground_state": {"method": "r²SCAN", "program": "our DFT code", "energy_above_hull_meV_per_atom": 0, "magnetic_order": "none"}, "notes_on_the_results": {"notes": ["Charges from +1 to −1 were calculated, in a supercell of 96 atoms whose images lie 9.7 Å apart. There, at one mean-value k-point, away from Γ, VASP relaxed twelve defect structures with PBEsol, and then, with r²SCAN, the best at each charge that the defect held. A relaxation stops, often at its first step in the second functional, once it is predicted to gain under 4 meV more in the first or 8 meV in the second, and that gain is counted. One that runs out of steps may have up to 50 meV left. The size correction (after Kumagai and Oba) uses a static permittivity of 6.5 to 9.5 by axis. Of three sites it is on the one that is lowest at a charge of −1, by 0.27 and 0.89 eV in PBEsol. Its other charges were started only there, and on another site its levels may differ. Of the four sites that O has, only three were calculated.", "Aligned by the mean electrostatic potential, HSE06's valence-band top lies 0.84 eV below r²SCAN's, and its conduction-band bottom 0.30 eV above r²SCAN's, whose gap is 4.69 eV with the supercell's settings. These values leave out spin–orbit coupling, which hardly changes the ground state's gap. Unless it is said below, a deep level stays put while those edges move, so its depth changes by that edge's shift.", "At a charge of −1, it has 1 P at 1.56 Å and 1 Sn at 1.98 Å, where O had 1 P at 1.56 Å and 1 Sn at 2.06 Å. At a charge of 0, with one unpaired electron and 74% of the atoms' spin on one N, it has 1 P at 1.64 Å and 1 Sn at 2.10 Å, where O had 1 P at 1.56 Å and 1 Sn at 2.06 Å. At a charge of +1, it has 1 P at 1.62 Å, 1 O at 1.73 Å and 1 Sn at 2.18 Å, where O had 1 P at 1.56 Å and 1 Sn at 2.06 Å, and one O atom has moved 1.0 Å towards the defect's site.", "At a charge of 0 the defect can capture an electron from the conduction-band bottom, which frees 3.09 eV. The atoms then move, by 2.9 amu^½ Å in mass-weighted distance, and give 1.39 eV to phonons, so the emission peaks at 1.70 eV. Of that relaxation, 0.41 eV is the correction for the cell's size, mostly for the ions' polarisation beyond it. The motion and its forces are only those within the cell. By the forces that set off that motion, the phonons' mean energy is 78 meV, and so the Huang–Rhys factor is 18. That makes the band 0.78 eV wide at half its height in the cold, and 0.81 eV at 300 K. The two states' parabolas cross 0.52 eV up, which is the classical barrier to capture without light. Any error in HSE06's gap passes into these energies. Stiff modes rule the phonons' mean energy, so the Huang–Rhys factor is a lower bound. The electron is taken from its band's edge, though by this method it first traps itself in this crystal, by 1.01 eV, which would lower the zero-phonon line by as much. In our tests in GaN, this method's emission peaks were 0.15 to 0.9 eV too low.", "N₂ and O₂ are taken as no richer than at 1000 K and 1 bar, and all else is at 0 K. With the Fermi level less than 0.29 eV below the conduction-band bottom its energy is below zero, so it would form until it had pushed the Fermi level back.", "The level (+1/0) lies inside r²SCAN's own valence band, and would leave the gap if it moved with that edge to HSE06's. By this method, the last hole at a charge of +1 is bound hardly more deeply, if at all, than one that traps itself in the perfect crystal, which gains 0.99 eV with its self-interaction avoided. So it may belong or pass to the host, and that charge may not be stable. Only the nearest neighbours are listed, so longer bonds may be left out. HSE06 often makes so wide a gap too narrow, by a few tenths of an eV or, in the widest, by over 2 eV, so levels may lie further from one edge or both than is given, and one just inside the true gap may be missed. The edges' error also passes into the formation energies of charged states, and of those with a shallow or localised carrier."]}, "run_times": {"this_property": ["Our DFT code, r²SCAN single point (24 atoms, 36 k-points): 17 s on 4 vCPUs (AMD EPYC).", "Our DFT code, HSE06 single point (24 atoms, 16 k-points): 40 s on 16 vCPUs (AMD EPYC).", "Our DFT code, r²SCAN single point with band energies (24 atoms, 72 k-points, bands at 4 k-points): 8 s on 16 vCPUs (AMD EPYC).", "Our DFT code, r²SCAN DFPT Γ-point phonons, permittivity and Born charges with their ground state (24 atoms, 36 k-points, further k-points of its own for the field's response): 44 s on 16 vCPUs (AMD EPYC).", "pydefect, finite-size charge corrections, 13 runs: 2 to 10 s each on 4 vCPUs (Intel Xeon), summing to 48 s.", "Its runs, timed or not, include those on the perfect crystal, and any on an element, but not those behind its hull of competing phases."]}}